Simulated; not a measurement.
{"formula": "BaSr2Al9", "space_group": "R-3m", "property": "orbital make-up of the electronic states", "method": {"name": "r²SCAN, with Löwdin's projections of the states", "program": "our DFT code", "known_error": "In our tests on 61 crystals, our DFT code and VASP agreed within 0.05 eV on a centre and 1 point on a share nine times in ten, but another choice of orbitals often changes a share by 10 to 60% of itself, and typically moves a centre by 0.1 eV, or by 0.3 for an early metal's d and 0.7 for a metal's p."}, "notes": ["Our DFT code projects the states on free atoms' orbitals, made orthogonal by Löwdin's method, and our own script averages over energy, so counts and shares are approximate.", "A shell's centre is the mean energy of the middle 80% of its filled states, over all its element's atoms, and its marks are the means around their 10% and 90% points. Its count includes its share of the bonds, so a formally empty shell has one too.", "Energies are from the Fermi level, and states are counted down to −17 eV. A shell may have gaps between its marks, so its centre is a mean and needn't be a level. Weight in a distant band can pull a mark far out, and the centre too.", "Densities of states are of both spins, and are converged to about 5%, except beside narrow peaks and in dips. Those at the Fermi level are averaged over about 0.1 eV, so beside a steep edge they take in its tail.", "The rest of the states lies in shells that aren't named, such as most elements' outer s, or in no orbital, as between the atoms. Most metals' empty p shells aren't projected on, so their neighbours' counts and shares take in part of that weight.", "The empty d shells of Ba and Sr are projected on for the shares, and not for the counts.", "The d shells of Ba and Sr are wide enough to take in part of the neighbours' states, so their weight at the Fermi level can be too high.", "These states are calculated without spin–orbit coupling, which would split Ba 5p."], "values": {"filled_shells": {"Ba 5p": {"electrons_per_atom": 5.9, "centre_eV": -13.54, "lower_mark_eV": -13.6, "upper_mark_eV": -11.9}, "Al 3p": {"electrons_per_atom": 2.4, "centre_eV": -3.03, "lower_mark_eV": -7.2, "upper_mark_eV": -0.6}}, "states_at_the_fermi_level_per_eV_per_atom": 0.46, "mean_states_per_eV_per_atom_in_ranges_from_the_fermi_level": {"−1.5 to 0 eV": 0.41, "−0.3 to 0 eV": 0.4, "0 to 0.3 eV": 0.48, "0 to 1.5 eV": 0.43}, "shares_at_the_fermi_level_percent": {"Al 3p": 55, "Sr 4d": 15, "Ba 5d": 9, "the rest": 21}, "states_at_the_fermi_level_per_eV_per_atom_of_its_element": {"Ba 5d": 0.5, "Sr 4d": 0.41, "Al 3p": 0.34}}, "structure": {"cell": {"a": 5.896, "c": 26.973}, "sites": [["Ba", "3a", 0, 0, 0], ["Sr", "6c", 0, 0, 0.1418], ["Al", "3b", 0, 0, 0.5], ["Al", "6c", 0, 0, 0.3356], ["Al", "18h", 0.163, 0.837, 0.2523]], "relaxed_in": "r²SCAN", "starting_structure": "a calculated one from the Alexandria database"}, "ground_state": {"method": "r²SCAN", "program": "our DFT code", "energy_above_hull_meV_per_atom": 52, "magnetic_order": "none"}, "notes_on_the_results": {"notes": ["Within 1.5 eV of the Fermi level the density of states, per eV and atom and averaged over about 0.1 eV, is highest (0.52) at the upper end of that range. Within 1.5 eV of the Fermi level it is lowest (0.33) at +0.45 eV."]}, "run_times": {"this_property": ["Our DFT code, r²SCAN single point with density of states, 2 runs (12 atoms, 7×7×7 k-mesh, 13×13×13 k-mesh for the density of states): 24 to 25 s each on 16 vCPUs (AMD EPYC).", "Of these, the runs added for the analysis of the shells (methods run: r²SCAN) used 6.4 vCPU-minutes.", "Of these, the runs added for the analysis of the Fermi level (methods run: r²SCAN) used 6.7 vCPU-minutes.", "A calculation may also rest on runs that weren't added for it."]}}